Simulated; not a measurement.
{"series": "abstraction by a radical, as the reaction changes (crystal: 4H-SiC; face: (0001); cover of the other sites: H; at a surface Si atom)", "what_changes": "the reaction", "about": "These values are gathered from the members' own records, and the series may have further members that aren't given here. A pair of members is compared in the methods that have both. The methods disagree on it if two put it in opposite orders, each by more than any stated margin, and it's otherwise too close to tell if one is within that margin. Signs are counted likewise. A percentage is null where the mean size is within the margin. Agreement between methods doesn't show that they're right.", "quantities": [{"quantity": "the barrier from the lowest earlier minimum on the surface to the saddle, in eV", "methods_and_checks": ["Plane-wave PAW DFT on slabs in the DFT code, with no zero-point terms. A learned potential proposed the structures, r²SCAN+rVV10 converged them, and any other method is a single point on those. This sort of step missed our check against measurements. Against 3 measured activation energies for an H atom to take hydrogen from silicon or diamond, with zero-point terms added and the lowest of our mechanisms for each, r²SCAN+rVV10 was off by 0.15 eV on average (131% of their mean size), and too low in each. Most of that error is diamond's, as silicon has almost no barrier. RPBE has no dispersion term, so can put a state that dispersion binds, as it does a large adsorbed molecule, far too high. The methods' agreement is therefore also counted without it. A value “on a cluster” is a hybrid's on the slab, corrected to the named method on a cluster that is cut from it, and so isn't independent of that hybrid's."], "members": [{"member": "CH₃(g) + H* → CH₄(g)", "r²SCAN+rVV10": 0.14, "CCSD(T) on a cluster": 0.3, "HSE06-D3(BJ)": 0.12, "rev-vdW-DF2": 0.04, "RPBE": 0.18, "ωB97M-V": 0.28}, {"member": "H(g) + H* → H₂(g)", "note": "A path with no barrier was found."}, {"member": "SiH₃(g) + H* → SiH₄(g)", "note": "Its own record lists a doubt.", "r²SCAN+rVV10": 0.17, "CCSD(T) on a cluster": 0.38, "HSE06-D3(BJ)": 0.16, "rev-vdW-DF2": 0.1, "RPBE": 0.18, "ωB97M-V on a cluster": 0.31}], "agreement": {"margin": 0.03, "all methods but CCSD(T) on a cluster and RPBE and ωB97M-V on a cluster": {"on_each_member's_sign": {"agree": 2, "disagree": 0}, "on_each_pair's_order": {"agree": 0, "disagree": 0, "too_close_to_tell": 1}}, "all methods": {"on_each_member's_sign": {"agree": 2, "disagree": 0}, "on_each_pair's_order": {"agree": 0, "disagree": 0, "too_close_to_tell": 1}}, "HSE06-D3(BJ) against r²SCAN+rVV10": {"on_each_member's_sign": {"agree": 2, "disagree": 0}, "on_each_pair's_order": {"agree": 0, "disagree": 0, "too_close_to_tell": 1}, "mean_difference": -0.015, "mean_absolute_difference_as_percent_of_the_mean_size": 9.7, "mean_absolute_difference_in_changes_between_members_as_percent_of_their_mean_size": null}, "rev-vdW-DF2 against r²SCAN+rVV10": {"on_each_member's_sign": {"agree": 2, "disagree": 0}, "on_each_pair's_order": {"agree": 0, "disagree": 0, "too_close_to_tell": 1}, "mean_difference": -0.085, "mean_absolute_difference_as_percent_of_the_mean_size": 54.8, "mean_absolute_difference_in_changes_between_members_as_percent_of_their_mean_size": null}, "CCSD(T) on a cluster against r²SCAN+rVV10": {"on_each_member's_sign": {"agree": 2, "disagree": 0}, "on_each_pair's_order": {"agree": 0, "disagree": 0, "too_close_to_tell": 1}, "mean_difference": 0.185, "mean_absolute_difference_as_percent_of_the_mean_size": 119.4, "mean_absolute_difference_in_changes_between_members_as_percent_of_their_mean_size": null}, "RPBE against r²SCAN+rVV10": {"on_each_member's_sign": {"agree": 2, "disagree": 0}, "on_each_pair's_order": {"agree": 0, "disagree": 0, "too_close_to_tell": 1}, "mean_difference": 0.025, "mean_absolute_difference_as_percent_of_the_mean_size": 16.1, "mean_absolute_difference_in_changes_between_members_as_percent_of_their_mean_size": null}}}, {"quantity": "the largest rise on the whole way from the reactants to the products, any desorption included, in eV", "methods_and_checks": ["Plane-wave PAW DFT on slabs in the DFT code, with no zero-point terms. A learned potential proposed the structures, r²SCAN+rVV10 converged them, and any other method is a single point on those. This sort of step missed our check against measurements. Against 3 measured activation energies for an H atom to take hydrogen from silicon or diamond, with zero-point terms added and the lowest of our mechanisms for each, r²SCAN+rVV10 was off by 0.15 eV on average (131% of their mean size), and too low in each. Most of that error is diamond's, as silicon has almost no barrier. RPBE has no dispersion term, so can put a state that dispersion binds, as it does a large adsorbed molecule, far too high. The methods' agreement is therefore also counted without it. A value “on a cluster” is a hybrid's on the slab, corrected to the named method on a cluster that is cut from it, and so isn't independent of that hybrid's."], "members": [{"member": "CH₃(g) + H* → CH₄(g)", "r²SCAN+rVV10": 0.14, "CCSD(T) on a cluster": 0.3, "HSE06-D3(BJ)": 0.13, "rev-vdW-DF2": 0.1, "RPBE": 0.2, "ωB97M-V": 0.28}, {"member": "H(g) + H* → H₂(g)", "note": "No saddle was found.", "r²SCAN+rVV10": 0.03, "CCSD(T) on a cluster": 0.05, "HSE06-D3(BJ)": 0.05, "rev-vdW-DF2": 0.04, "RPBE": 0.07, "ωB97M-V": 0.06}, {"member": "SiH₃(g) + H* → SiH₄(g)", "note": "Its own record lists a doubt.", "r²SCAN+rVV10": 0.17, "CCSD(T) on a cluster": 0.38, "HSE06-D3(BJ)": 0.2, "rev-vdW-DF2": 0.13, "RPBE": 0.24, "ωB97M-V on a cluster": 0.31}], "agreement": {"margin": 0.03, "all methods but CCSD(T) on a cluster and RPBE and ωB97M-V on a cluster": {"on_each_member's_sign": {"agree": 2, "disagree": 0, "too_close_to_tell": 1}, "on_each_pair's_order": {"agree": 2, "disagree": 0, "too_close_to_tell": 1}}, "all methods": {"on_each_member's_sign": {"agree": 2, "disagree": 0, "too_close_to_tell": 1}, "on_each_pair's_order": {"agree": 2, "disagree": 0, "too_close_to_tell": 1}}, "HSE06-D3(BJ) against r²SCAN+rVV10": {"on_each_member's_sign": {"agree": 2, "disagree": 0, "too_close_to_tell": 1}, "on_each_pair's_order": {"agree": 2, "disagree": 0, "too_close_to_tell": 1}, "mean_difference": 0.0133, "mean_absolute_difference_as_percent_of_the_mean_size": 17.6, "mean_absolute_difference_in_changes_between_members_as_percent_of_their_mean_size": 28.6}, "rev-vdW-DF2 against r²SCAN+rVV10": {"on_each_member's_sign": {"agree": 2, "disagree": 0, "too_close_to_tell": 1}, "on_each_pair's_order": {"agree": 2, "disagree": 0, "too_close_to_tell": 1}, "mean_difference": -0.0233, "mean_absolute_difference_as_percent_of_the_mean_size": 26.5, "mean_absolute_difference_in_changes_between_members_as_percent_of_their_mean_size": 35.7}, "ωB97M-V against r²SCAN+rVV10": {"on_each_member's_sign": {"agree": 1, "disagree": 0, "too_close_to_tell": 1}, "on_each_pair's_order": {"agree": 1, "disagree": 0}, "mean_difference": 0.085, "mean_absolute_difference_as_percent_of_the_mean_size": 100.0, "mean_absolute_difference_in_changes_between_members_as_percent_of_their_mean_size": 100.0}, "CCSD(T) on a cluster against r²SCAN+rVV10": {"on_each_member's_sign": {"agree": 2, "disagree": 0, "too_close_to_tell": 1}, "on_each_pair's_order": {"agree": 2, "disagree": 0, "too_close_to_tell": 1}, "mean_difference": 0.13, "mean_absolute_difference_as_percent_of_the_mean_size": 114.7, "mean_absolute_difference_in_changes_between_members_as_percent_of_their_mean_size": 135.7}, "RPBE against r²SCAN+rVV10": {"on_each_member's_sign": {"agree": 2, "disagree": 0, "too_close_to_tell": 1}, "on_each_pair's_order": {"agree": 2, "disagree": 0, "too_close_to_tell": 1}, "mean_difference": 0.0567, "mean_absolute_difference_as_percent_of_the_mean_size": 50.0, "mean_absolute_difference_in_changes_between_members_as_percent_of_their_mean_size": 21.4}}}, {"quantity": "the saddle's energy from the gas, in eV", "methods_and_checks": ["Plane-wave PAW DFT on slabs in the DFT code, with no zero-point terms. A learned potential proposed the structures, r²SCAN+rVV10 converged them, and any other method is a single point on those. This sort of step missed our check against measurements. Against 3 measured activation energies for an H atom to take hydrogen from silicon or diamond, with zero-point terms added and the lowest of our mechanisms for each, r²SCAN+rVV10 was off by 0.15 eV on average (131% of their mean size), and too low in each. Most of that error is diamond's, as silicon has almost no barrier. RPBE has no dispersion term, so can put a state that dispersion binds, as it does a large adsorbed molecule, far too high. The methods' agreement is therefore also counted without it. A value “on a cluster” is a hybrid's on the slab, corrected to the named method on a cluster that is cut from it, and so isn't independent of that hybrid's."], "members": [{"member": "CH₃(g) + H* → CH₄(g)", "r²SCAN+rVV10": 0.06, "CCSD(T) on a cluster": 0.2, "HSE06-D3(BJ)": 0.0, "rev-vdW-DF2": -0.06, "RPBE": 0.2, "ωB97M-V": 0.18}, {"member": "H(g) + H* → H₂(g)", "note": "A path with no barrier was found."}, {"member": "SiH₃(g) + H* → SiH₄(g)", "note": "Its own record lists a doubt.", "r²SCAN+rVV10": 0.03, "CCSD(T) on a cluster": 0.17, "HSE06-D3(BJ)": -0.08, "rev-vdW-DF2": -0.06, "RPBE": 0.24, "ωB97M-V on a cluster": 0.1}], "agreement": {"margin": 0.03, "all methods but CCSD(T) on a cluster and RPBE and ωB97M-V on a cluster": {"on_each_member's_sign": {"agree": 0, "disagree": 1, "too_close_to_tell": 1}, "on_each_pair's_order": {"agree": 0, "disagree": 0, "too_close_to_tell": 1}}, "all methods": {"on_each_member's_sign": {"agree": 0, "disagree": 2}, "on_each_pair's_order": {"agree": 0, "disagree": 1}}, "HSE06-D3(BJ) against r²SCAN+rVV10": {"on_each_member's_sign": {"agree": 0, "disagree": 0, "too_close_to_tell": 2}, "on_each_pair's_order": {"agree": 0, "disagree": 0, "too_close_to_tell": 1}, "mean_difference": -0.085, "mean_absolute_difference_as_percent_of_the_mean_size": 188.9, "mean_absolute_difference_in_changes_between_members_as_percent_of_their_mean_size": null}, "rev-vdW-DF2 against r²SCAN+rVV10": {"on_each_member's_sign": {"agree": 0, "disagree": 1, "too_close_to_tell": 1}, "on_each_pair's_order": {"agree": 0, "disagree": 0, "too_close_to_tell": 1}, "mean_difference": -0.105, "mean_absolute_difference_as_percent_of_the_mean_size": 233.3, "mean_absolute_difference_in_changes_between_members_as_percent_of_their_mean_size": null}, "CCSD(T) on a cluster against r²SCAN+rVV10": {"on_each_member's_sign": {"agree": 1, "disagree": 0, "too_close_to_tell": 1}, "on_each_pair's_order": {"agree": 0, "disagree": 0, "too_close_to_tell": 1}, "mean_difference": 0.14, "mean_absolute_difference_as_percent_of_the_mean_size": 311.1, "mean_absolute_difference_in_changes_between_members_as_percent_of_their_mean_size": null}, "RPBE against r²SCAN+rVV10": {"on_each_member's_sign": {"agree": 1, "disagree": 0, "too_close_to_tell": 1}, "on_each_pair's_order": {"agree": 0, "disagree": 0, "too_close_to_tell": 1}, "mean_difference": 0.175, "mean_absolute_difference_as_percent_of_the_mean_size": 388.9, "mean_absolute_difference_in_changes_between_members_as_percent_of_their_mean_size": null}}}, {"quantity": "the adsorption energy, in eV", "methods_and_checks": ["Plane-wave PAW DFT on slabs in the DFT code, with no zero-point terms. A learned potential proposed the structures, r²SCAN+rVV10 converged them, and any other method is a single point on those. This sort of step missed our check against measurements. Against 3 measured activation energies for an H atom to take hydrogen from silicon or diamond, with zero-point terms added and the lowest of our mechanisms for each, r²SCAN+rVV10 was off by 0.15 eV on average (131% of their mean size), and too low in each. Most of that error is diamond's, as silicon has almost no barrier. RPBE has no dispersion term, so can put a state that dispersion binds, as it does a large adsorbed molecule, far too high. The methods' agreement is therefore also counted without it. A value “on a cluster” is a hybrid's on the slab, corrected to the named method on a cluster that is cut from it, and so isn't independent of that hybrid's."], "members": [{"member": "CH₃(g) + H* → CH₄(g)", "r²SCAN+rVV10": -0.08, "CCSD(T) on a cluster": -0.1, "HSE06-D3(BJ)": -0.12, "rev-vdW-DF2": -0.1, "RPBE": 0.02, "ωB97M-V": -0.1}, {"member": "H(g) + H* → H₂(g)", "r²SCAN+rVV10": -0.06, "CCSD(T) on a cluster": 0.02, "HSE06-D3(BJ)": -0.01, "rev-vdW-DF2": -0.07, "RPBE": 0.07, "ωB97M-V": 0.06}, {"member": "SiH₃(g) + H* → SiH₄(g)", "note": "Its own record lists a doubt.", "r²SCAN+rVV10": -0.14, "CCSD(T) on a cluster": -0.21, "HSE06-D3(BJ)": -0.24, "rev-vdW-DF2": -0.16, "RPBE": 0.06, "ωB97M-V on a cluster": -0.21}], "agreement": {"margin": 0.03, "all methods but CCSD(T) on a cluster and RPBE and ωB97M-V on a cluster": {"on_each_member's_sign": {"agree": 2, "disagree": 1}, "on_each_pair's_order": {"agree": 2, "disagree": 0, "too_close_to_tell": 1}}, "all methods": {"on_each_member's_sign": {"agree": 0, "disagree": 2, "too_close_to_tell": 1}, "on_each_pair's_order": {"agree": 0, "disagree": 1, "too_close_to_tell": 2}}, "HSE06-D3(BJ) against r²SCAN+rVV10": {"on_each_member's_sign": {"agree": 2, "disagree": 0, "too_close_to_tell": 1}, "on_each_pair's_order": {"agree": 2, "disagree": 0, "too_close_to_tell": 1}, "mean_difference": -0.03, "mean_absolute_difference_as_percent_of_the_mean_size": 67.9, "mean_absolute_difference_in_changes_between_members_as_percent_of_their_mean_size": 187.5}, "rev-vdW-DF2 against r²SCAN+rVV10": {"on_each_member's_sign": {"agree": 3, "disagree": 0}, "on_each_pair's_order": {"agree": 2, "disagree": 0, "too_close_to_tell": 1}, "mean_difference": -0.0167, "mean_absolute_difference_as_percent_of_the_mean_size": 17.9, "mean_absolute_difference_in_changes_between_members_as_percent_of_their_mean_size": 12.5}, "ωB97M-V against r²SCAN+rVV10": {"on_each_member's_sign": {"agree": 1, "disagree": 1}, "on_each_pair's_order": {"agree": 0, "disagree": 0, "too_close_to_tell": 1}, "mean_difference": 0.05, "mean_absolute_difference_as_percent_of_the_mean_size": 100.0, "mean_absolute_difference_in_changes_between_members_as_percent_of_their_mean_size": null}, "CCSD(T) on a cluster against r²SCAN+rVV10": {"on_each_member's_sign": {"agree": 2, "disagree": 0, "too_close_to_tell": 1}, "on_each_pair's_order": {"agree": 2, "disagree": 0, "too_close_to_tell": 1}, "mean_difference": -0.00333, "mean_absolute_difference_as_percent_of_the_mean_size": 60.7, "mean_absolute_difference_in_changes_between_members_as_percent_of_their_mean_size": 187.5}, "RPBE against r²SCAN+rVV10": {"on_each_member's_sign": {"agree": 0, "disagree": 2, "too_close_to_tell": 1}, "on_each_pair's_order": {"agree": 0, "disagree": 1, "too_close_to_tell": 2}, "mean_difference": 0.143, "mean_absolute_difference_as_percent_of_the_mean_size": 153.6, "mean_absolute_difference_in_changes_between_members_as_percent_of_their_mean_size": 125.0}}}, {"quantity": "the reaction energy, in eV", "methods_and_checks": ["Plane-wave PAW DFT on slabs in the DFT code, with no zero-point terms. A learned potential proposed the structures, r²SCAN+rVV10 converged them, and any other method is a single point on those. This sort of step missed our check against measurements. Against 3 measured activation energies for an H atom to take hydrogen from silicon or diamond, with zero-point terms added and the lowest of our mechanisms for each, r²SCAN+rVV10 was off by 0.15 eV on average (131% of their mean size), and too low in each. Most of that error is diamond's, as silicon has almost no barrier. RPBE has no dispersion term, so can put a state that dispersion binds, as it does a large adsorbed molecule, far too high. The methods' agreement is therefore also counted without it. A value “on a cluster” is a hybrid's on the slab, corrected to the named method on a cluster that is cut from it, and so isn't independent of that hybrid's."], "members": [{"member": "CH₃(g) + H* → CH₄(g)", "r²SCAN+rVV10": -0.76, "CCSD(T) on a cluster": -0.72, "HSE06-D3(BJ)": -0.8, "rev-vdW-DF2": -0.89, "RPBE": -0.95, "ωB97M-V": -0.7}, {"member": "H(g) + H* → H₂(g)", "r²SCAN+rVV10": -0.75, "CCSD(T) on a cluster": -0.61, "HSE06-D3(BJ)": -0.58, "rev-vdW-DF2": -0.87, "RPBE": -0.87, "ωB97M-V": -0.53}, {"member": "SiH₃(g) + H* → SiH₄(g)", "note": "Its own record lists a doubt.", "r²SCAN+rVV10": -0.08, "CCSD(T) on a cluster": -0.01, "HSE06-D3(BJ)": -0.04, "rev-vdW-DF2": -0.11, "RPBE": -0.17, "ωB97M-V on a cluster": 0.0}], "agreement": {"margin": 0.03, "all methods but CCSD(T) on a cluster and RPBE and ωB97M-V on a cluster": {"on_each_member's_sign": {"agree": 3, "disagree": 0}, "on_each_pair's_order": {"agree": 2, "disagree": 0, "too_close_to_tell": 1}}, "all methods": {"on_each_member's_sign": {"agree": 2, "disagree": 0, "too_close_to_tell": 1}, "on_each_pair's_order": {"agree": 2, "disagree": 0, "too_close_to_tell": 1}}, "HSE06-D3(BJ) against r²SCAN+rVV10": {"on_each_member's_sign": {"agree": 3, "disagree": 0}, "on_each_pair's_order": {"agree": 2, "disagree": 0, "too_close_to_tell": 1}, "mean_difference": 0.0567, "mean_absolute_difference_as_percent_of_the_mean_size": 15.7, "mean_absolute_difference_in_changes_between_members_as_percent_of_their_mean_size": 30.9}, "rev-vdW-DF2 against r²SCAN+rVV10": {"on_each_member's_sign": {"agree": 3, "disagree": 0}, "on_each_pair's_order": {"agree": 2, "disagree": 0, "too_close_to_tell": 1}, "mean_difference": -0.0933, "mean_absolute_difference_as_percent_of_the_mean_size": 17.6, "mean_absolute_difference_in_changes_between_members_as_percent_of_their_mean_size": 14.7}, "ωB97M-V against r²SCAN+rVV10": {"on_each_member's_sign": {"agree": 2, "disagree": 0}, "on_each_pair's_order": {"agree": 0, "disagree": 0, "too_close_to_tell": 1}, "mean_difference": 0.14, "mean_absolute_difference_as_percent_of_the_mean_size": 18.5, "mean_absolute_difference_in_changes_between_members_as_percent_of_their_mean_size": null}, "CCSD(T) on a cluster against r²SCAN+rVV10": {"on_each_member's_sign": {"agree": 2, "disagree": 0, "too_close_to_tell": 1}, "on_each_pair's_order": {"agree": 2, "disagree": 0, "too_close_to_tell": 1}, "mean_difference": 0.0833, "mean_absolute_difference_as_percent_of_the_mean_size": 15.7, "mean_absolute_difference_in_changes_between_members_as_percent_of_their_mean_size": 14.7}, "RPBE against r²SCAN+rVV10": {"on_each_member's_sign": {"agree": 3, "disagree": 0}, "on_each_pair's_order": {"agree": 2, "disagree": 0, "too_close_to_tell": 1}, "mean_difference": -0.133, "mean_absolute_difference_as_percent_of_the_mean_size": 25.2, "mean_absolute_difference_in_changes_between_members_as_percent_of_their_mean_size": 14.7}}}]}